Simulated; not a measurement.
{"formula": "MgCr2O4", "space_group": "Cmcm", "property": "lattice thermal conductivity", "of": {"temperature_K": 300}, "method": {"name": "the phonons' Boltzmann equation with three-phonon, four-phonon and isotope scattering but none by spins, and wave-like tunnelling between branches, on forces from r²SCAN+U", "program": "The DFT code, phono3py 4.13 and FourPhonon 1.3, with our own scripts for the force constants", "known_error": "In our test of r²SCAN near 300 K on 44 crystals that are bonded in three dimensions, it lay typically 13% above single crystals' measured values and 50% above polycrystals', and one in ten was off by a factor of 2. None of those was a metal or a magnet, or held hydrogen."}, "notes": ["The conductivity is a mean over directions, for the perfect lattice as it is at 0 K, whether or not that survives to this temperature.", "The force constants were fitted to the forces in 50 randomly displaced supercells, with Born charges found by perturbation theory with PBEsol+U, on the crystal as relaxed in that, with a U of 2.8 eV on Cr.", "The strongest bonds set the cubic forces' share, which says little of a loosely held atom.", "The carriers' medians are weighted by the heat that each mode carries, and that of the free path needn't be the product of the other two. These medians follow whichever modes still carry the heat, so more scattering can raise them.", "Branches are counted from the lowest at each wavevector.", "The phonons' mesh has 650 wavevectors, and a listed mode's share of the heat is that of all its equivalent wavevectors together. The modes nearest Γ also stand for the longer waves that the mesh misses, so their shares, and those of the lowest frequencies, depend on the mesh.", "Tunnelling between branches is in the conductivity, and is left out of the shares of the heat and of the medians.", "The crystal is taken as perfectly ordered, and any mixing of its elements on one kind of site, as in a solid solution, would usually lower the conductivity, and greatly if their masses differ widely.", "An element's sites are numbered in the order in which the structure lists them.", "The heat capacity and the diffusivity too are the vibrations' alone.", "Wavevectors q are in the reciprocal axes of the conventional cell.", "The remaining notes are on the crystal's structure and ground state.", "A real form can lie above another if it is made at high pressure or temperature. DFT can also misrank two forms, as r²SCAN puts rutile above anatase, and hcp Co above bcc.", "In our tests on oxides, the gap in r²SCAN with a U missed measured ones by 0.5 eV on average, and was about as often too wide as too narrow.", "r²SCAN+U can choose the wrong magnetic order, or give one to a crystal that really has none."], "caution": "Some of these results are doubtful; see the notes after them.", "structure": {"cell": {"a": 2.839, "b": 9.535, "c": 9.691}, "sites": [["Mg", "4c", 0, 0.1121, 0.25], ["Cr", "8f", 0, 0.367, 0.0719], ["O", "4a", 0, 0, 0], ["O", "4c", 0, 0.4617, 0.25], ["O", "8f", 0, 0.2718, 0.6142]], "relaxed_in": "r²SCAN+U (U = 1 eV on Cr)", "starting_structure": "a calculated one from the Materials Project"}, "values": {"conductivity_W_per_m_K": 12, "conductivity_by_axis_W_per_m_K": null, "isotopically_pure_conductivity_W_per_m_K": 12, "conductivity_in_100_nm_grains_W_per_m_K": 7.7, "frequency_below_which_heat_is_carried_in_100_nm_grains_cm-1": {"50%": 148, "90%": 333}, "percent_of_heat_by_the_lowest_three_branches_in_100_nm_grains": 42, "lattice_thermal_diffusivity_mm2_per_s": 3.7, "isochoric_heat_capacity_MJ_per_m3_K": 3.21, "heat_carriers": {"median_free_path_nm": 41, "median_speed_km_per_s": 4.9, "median_lifetime_ps": 7.0, "percent_of_heat_capacity_that_carries_half_the_heat": 0.62}, "frequency_below_which_heat_is_carried_cm-1": {"50%": 99, "90%": 291}, "percent_of_heat_by_frequency_cm-1": {"0 to 50": 13, "50 to 100": 39, "100 to 150": 15, "150 to 200": 11, "200 to 250": 7, "250 to 300": 6, "300 to 350": 4, "350 to 400": 1, "over 400": 4}, "percent_of_heat_by_branch": {"1": 11, "2": 27, "3": 20, "4": 11, "5": 8, "6": 2, "7 to 42": 22}, "modes_that_carry_the_most_heat": [{"branch": 3, "at": "q = (0, 1/5, 0)", "equivalent_wavevectors": 2, "frequency_cm-1": 62, "speed_km_per_s": 8.9, "lifetime_ps": 46, "percent_of_heat": 5.0}, {"branch": 2, "at": "q = (0, 1/5, 1/5)", "equivalent_wavevectors": 4, "frequency_cm-1": 49, "speed_km_per_s": 4.9, "lifetime_ps": 61, "percent_of_heat": 3.6}, {"branch": 3, "at": "q = (0, 0, 1/5)", "equivalent_wavevectors": 2, "frequency_cm-1": 60, "speed_km_per_s": 8.6, "lifetime_ps": 35, "percent_of_heat": 3.5}, {"branch": 2, "at": "q = (1/13, 1/5, 1/5)", "equivalent_wavevectors": 8, "frequency_cm-1": 72, "speed_km_per_s": 5.2, "lifetime_ps": 26, "percent_of_heat": 3.4}, {"branch": 2, "at": "q = (1/13, 1/5, 0)", "equivalent_wavevectors": 4, "frequency_cm-1": 60, "speed_km_per_s": 5.3, "lifetime_ps": 42, "percent_of_heat": 3.4}, {"branch": 2, "at": "q = (0, 0, 1/5)", "equivalent_wavevectors": 2, "frequency_cm-1": 36, "speed_km_per_s": 5.0, "lifetime_ps": 97, "percent_of_heat": 3.3}, {"branch": 4, "at": "q = (0, 1/5, 1/5)", "equivalent_wavevectors": 4, "frequency_cm-1": 86, "speed_km_per_s": 8.3, "lifetime_ps": 18, "percent_of_heat": 3.1}, {"branch": 2, "at": "q = (1/13, 0, 1/5)", "equivalent_wavevectors": 4, "frequency_cm-1": 60, "speed_km_per_s": 6.4, "lifetime_ps": 22, "percent_of_heat": 2.5}], "heat_capacity_weighted_anharmonic_linewidth_percent_of_frequency": 2.3, "cubic_forces_at_classical_thermal_displacements_percent_of_harmonic": 13, "four_phonon_percent_of_heat_carrying_phonons_scattering": 12, "tunnelling_percent_of_conductivity": 4}, "ground_state": {"method": "r²SCAN+U", "program": "dft", "energy_above_hull_meV_per_atom": 97, "magnetic_order": "antiferromagnetic"}, "notes_on_the_results": {"notes": ["The values by direction aren't settled, since the mesh of phonons is too coarse for them.", "The forces are those of the antiferromagnetic state that was calculated, at 0 K. Its spins then have less symmetry than the crystal, so the fit averages the force constants over their domains, and misses the harmonic forces by 0.5%. Heat that the spins carry is left out, and so is their scattering of phonons. That scattering would lower the lattice's part, above all where the spins are disordered. In our test at 300 K, MnF₂, MnO and MnTe, and NiO and Fe₂O₃ with a U, came out at 0.7 to 1.4 times their measured conductivities, but Cr₂O₃ at 3.4 times.", "The conductivity would be 16% higher without four-phonon scattering, and unchanged in the relaxation-time approximation.", "Our own correction for the longest sound waves, which phono3py's mesh samples poorly, gives 14% of the conductivity.", "The grains' walls are taken to scatter every phonon. The conductivity in grains includes 0.52 W/(m K) of tunnelling, which was calculated again with the walls' scattering added to the modes' widths.", "Tunnelling isn't calculated again for the mean values without four-phonon scattering and with one isotope of each element, but is held at 0.51 W/(m K).", "By the fitted force constants, the lowest optical mode at Γ is 74 cm⁻¹, moving the atoms mostly along a, with 66% of its kinetic energy on Cr and 34% on O (25% on O3); and the lowest mode of the waves that double the cell, at q = (0, 0, 1/2), is 46 cm⁻¹, moving the atoms mostly along a, with 57% of its kinetic energy on Cr and 34% on O (19% on O3). A mode can be low because its atoms are heavy, so these shares needn't show which atom is held most loosely.", "A separate calculation of its harmonic spectrum, by frozen waves, found no imaginary mode at its own wavevectors.", "The remaining notes are on the crystal's structure and ground state.", "The crystal lies 97 meV per atom above another structure of this formula, a measured one (COD 1543900) in space group Fd-3m.", "In rougher runs, whose k-points may differ, another magnetic order lies only 1.0 meV per Cr below the one that is given, and has a gap in r²SCAN+U that is about 0.4 eV narrower."]}, "run_times": {"this_property": ["Drawing of randomly displaced supercells: 3 s on 4 vCPUs (AMD EPYC).", "r²SCAN+U single point, 54 runs (spin-polarised): from 17 s (84 atoms, 4 k-points) to 92 s (140 atoms, 6 k-points) on 16 vCPUs, summing to 47 min.", "PBEsol+U single point (28 atoms, 40 k-points, spin-polarised): 14 s on 4 vCPUs (AMD EPYC).", "PBEsol+U single point (28 atoms, 168 k-points, spin-polarised): 13 s on 16 vCPUs (AMD EPYC).", "PBEsol+U relaxation (28 atoms, 40 k-points, spin-polarised, 5 steps): 13 s on 16 vCPUs (AMD EPYC).", "PBEsol+U single point with band energies, 3 runs (28 atoms, 168 k-points, spin-polarised): from 23 s (bands at 25 k-points) to 45 s (bands at 109 k-points) on 16 vCPUs (AMD EPYC), summing to 92 s.", "PBEsol+U DFPT permittivity and Born charges with their ground state (28 atoms, 60 k-points, 144-point k-mesh for the field's response in a reduced basis, spin-polarised): 5.5 min on 16 vCPUs (AMD EPYC).", "phono3py and FourPhonon, phonon Boltzmann transport with three-phonon scattering and randomly sampled four-phonon processes, after a fit of force constants to given forces (14 atoms, 650 three-phonon q-points): 4.0 min on 16 vCPUs (AMD EPYC).", "Together these used 16 vCPU-hours."]}}